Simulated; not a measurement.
{"formula": "K2NaAgF6", "space_group": "Fm-3m", "property": "magnetic ground state among collinear orders", "method": {"name": "r²SCAN", "program": "dft", "known_error": "On insulators without a U in our tests, it told rightly whether a magnet has a net moment or is an antiferromagnet in 124 of 135, missed measured ordered moments by 0.4 μB on average, and gave an order to 9 of 22 that really have none. Its competing phases and elements may have used any of our builds. Put on one zero, their energies agreed within 0.13 meV per atom in nine of ten, but about one magnetic run in fifty ended in another state."}, "notes": ["The moments are spins alone, and a site's is that within a sphere whose radius is about 0.4 of its atom's shortest bond."], "caution": "Some of these results are doubtful; see the notes after them.", "structure": {"cell": {"a": 8.495}, "sites": [["K", "8c", 0.25, 0.25, 0.25], ["Na", "4a", 0, 0, 0], ["Ag", "4b", 0.5, 0.5, 0.5], ["F", "24e", 0.2575, 0, 0]], "relaxed_in": "r²SCAN", "starting_structure": "a calculated one from the Open Quantum Materials Database"}, "values": {"magnetic_order": "antiferromagnetic", "kind_of_order_is_decided_in_this_method": true, "net_moment_μB_per_formula_unit": 0.0, "site_moments_μB": {"Ag": [0.97, -0.97], "F": [0.16, -0.16]}, "list_of_orders": [{"order": "the ground state's order (spins opposed in 2/3 of the Ag–Ag pairs at 6.01 Å)", "energy_meV_per_magnetic_atom": -6.6}, {"order": "spins opposed in half of the Ag–Ag pairs at 6.01 Å", "energy_meV_per_magnetic_atom": -5.4}, {"order": "parallel spins", "energy_meV_per_magnetic_atom": 0}, {"order": "no moments", "energy_meV_per_magnetic_atom": 659}]}, "ground_state": {"method": "r²SCAN", "program": "dft", "energy_above_hull_meV_per_atom": 0}, "notes_on_the_results": {"notes": ["By their coarse meshes of k-points, the list's energies can be several meV off.", "Spins are opposed in 2/3 of the Ag–Ag pairs at 6.01 Å and in none at 8.49 Å. The spins form alternating (100) layers, 4.2 Å apart. With its spins parallel, the net moment is 2.00 μB per formula unit, which counts the spin outside the spheres too.", "This is the lowest state found from four collinear starts. The list's distances and energies, per Ag, are from rougher runs with fewer k-points, on the structure relaxed from parallel spins. With the full k-points, and relaxed only where that promised a gain, this state lies 6.6 meV per Ag below parallel spins. Relaxing this order promised next to no gain, so its structure is the one to which the parallel start relaxed. In the list, the state at +659 is a metal.", "Without a U, the gap in r²SCAN of a compound with moments on an open d shell can be several times too narrow."]}}